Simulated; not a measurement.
{"subject": "Diffusion of one Ta adatom at an A step (with a square microfacet) of Hf(0001)", "series": ["Adatoms at an A step (with a square microfacet) of Hf(0001), in which the adatom changes", "Ta adatoms at an A step (with a square microfacet) of metals' close-packed faces, in which the substrate's metal changes"], "substrate": "The cell has Hf₁₀₈ and one adatom, in 9.48 × 22.45 Å at 90°, and is 25.9 Å high. It was cut from the hcp crystal (a = 3.160 Å in PBEsol, and r²SCAN+rVV10's c/a of 1.577), with close-packed rows along x, and its lowest 54 atoms are held. The slab is the vicinal (1 0 -1 8) face, whose straight steps have no kinks and lie only four or five rows apart. The clean slab was relaxed in each semilocal method, also from one random shake, which found nothing lower by over 0.02 eV. No other reconstruction was tried, whatever the real face does.", "method": {"PBEsol": "Plane-wave PAW in the DFT code, with a cutoff of 420 eV (the middle of a smooth one), 4 × 2 k-points shifted off Γ, Gaussian smearing of 0.15 eV extrapolated to zero, and a dipole correction. Spin is collinear, with a free moment. Each site and saddle is converged to 0.03 eV/Å on DFT's own forces, and each saddle's DFT curvature along its path is negative or nearly zero, unless a doubt says otherwise. Forces had an SCF tolerance of 1e-6 eV an atom, which is looser than the default. Each energy had the default, and the program's search for lower electronic states. In a magnetic slab that search keeps the order of the slab's moments.", "r²SCAN+rVV10": "Converged in the same way at its own lattice constant (+0.8%), with a cutoff of 450 eV. PBEsol's points didn't give its barriers, so it had a search of its own, from those paths.", "RPBE": "Converged in the same way at its own lattice constant (+2.3%), with a cutoff of 420 eV. PBEsol's points didn't give its barriers, so it had a search of its own, from those paths.", "search": "The learned potential PET-MAD-S v1.6.0, corrected to this case's 40 PBEsol points, proposed the structures. From 21 unlike places it found 4 sites and traced 3 paths between sites, and 2 exchanges with one surface atom, of which DFT followed the lowest if it came within about 0.6 eV of the hops. Every energy here is DFT's, but which sites a saddle joins, and the stability of each point in other directions, rest on that corrected potential.", "left_out": "The energies have no zero-point or thermal part, and no spin–orbit coupling. The cell is neutral, and the surface has no defects but those named."}, "known_errors": ["Against 5 measured barriers along steps, r²SCAN+rVV10's median error is 35% (0.27 eV), and against 10 measured Ehrlich–Schwoebel barriers it is 0.15 eV (120% of their mean size), with 0.68 eV the worst. PBEsol's are 39% and 136%, and RPBE's 30% and 98%. Always guessing the median measured value would err by 18% and 0.05 eV (44%), so both miss our marks. It was noticed afterwards that one measured descent probably counts from a trap at the step's brink. Counted so, r²SCAN+rVV10's median error falls to 0.10 eV (85%), which still misses. Real steps have kinks, at which descent can be easier. On flat faces, mostly of metals, r²SCAN+rVV10's barriers have a median error of 26% against 87 measurements, which misses our mark of 20%.", "Against 26 measured adsorption energies of metal atoms, nearly all on metals, r²SCAN+rVV10's median error is 26% (0.53 eV; always guessing the measured median gives 15%), and it binds too strongly in 21. That misses our mark of 10%.", "A harder search from other starts, begun on another potential, was made for 7 random cases of this sort (1 slower one had not ended, and may do worse). It changed none of 27 barriers by over 0.03 eV, and 1 more had a value in only one of the searches. Rearranged structures are only met by chance, and it met one over 0.1 eV below the usual search's lowest in none of those cases.", "In 4 random cases at steps, one more layer with a finer k-mesh and more vacuum changed barriers by a mean of 0.02 eV (4% of their mean size) and at most 0.05 eV, and adsorption energies by a mean of 0.01 eV (1% or less of their mean size) and at most 0.01 eV. It changed one case's Ehrlich–Schwoebel barriers by more, from +0.09 to -0.06 eV by a hop, and from -0.07 to -0.16 by exchange. Wider terraces weren't tried. "], "meanings": "An adsorption energy is from the clean slab and the free atom, and is negative where the atom binds. The terrace's hop runs along the step, between the first and second rows behind the edge's own. A barrier for descending counts from the lowest site at the brink, or from the terrace's if the brink has none. An Ehrlich–Schwoebel barrier is the descent's saddle less that of the terrace's hop. In an exchange the adatom takes the place of an atom of the edge, and pushes it out to the step's foot. Exchange on the terrace and along the foot isn't covered, though on some (100) faces it is the terrace's easier move.", "doubts": ["Some of these results are doubtful; see the notes after them."], "energies_eV": {"barrier for hopping on the terrace": {"PBEsol": 0.15}, "barrier for hopping along the step's foot": {"PBEsol": 0.849, "r²SCAN+rVV10": 0.776, "RPBE": 0.86}, "barrier for descending by a hop": {"PBEsol": 1.959, "r²SCAN+rVV10": 2.057, "RPBE": 1.821}, "barrier for descending by exchange": {"PBEsol": 0.275, "r²SCAN+rVV10": 0.584, "RPBE": 0.449}, "adsorption energy at the step's foot": {"PBEsol": -7.564, "r²SCAN+rVV10": -6.87, "RPBE": -6.221}}, "not_found": ["r²SCAN+rVV10 has no barrier for hopping on the terrace, as its search found no stable site or no path for that.", "RPBE has no barrier for hopping on the terrace, as its search found no stable site or no path for that."], "agreement_between_methods": ["The barrier for hopping along the step's foot spans 0.084 eV among these 3 methods, or 10% of their mean size.", "The adsorption energy at the step's foot spans 1.343 eV among these 3 methods, or 20% of their mean size.", "Of descent by a hop and descent by exchange, descent by exchange is lower in PBEsol, r²SCAN+rVV10 and RPBE.", "They agree on the sign of each energy that more than one of them gives."], "rates_per_second": {"about": "At 25, 100, 250 and 400 °C, for crossing one copy of that saddle from the site that its barrier counts from, by transition-state theory with no tunnelling or recrossing. Every method takes PBEsol's prefactors, which treat the adatom alone, on a held slab, as a quantum harmonic oscillator. The prefactors haven't been checked against measurements, and an error of 0.1 eV in a barrier changes a rate 49-fold at 25 °C and 5.6-fold at 400 °C.", "hopping on the terrace": {"prefactor": "1.2e12, 1.2e12, 1.2e12, 1.2e12 (from vibrations of 1.0, 2.2 and 3.9 THz at the site, and 1.9 and 3.8 THz across the saddle)", "note": "The barrier is under 3 kT from 400 °C in PBEsol. The motion is then no longer by separate hops, and the rate is only a scale.", "PBEsol": "3.4e9, 1.1e10, 4.2e10, 8.7e10"}, "hopping along the step's foot": {"prefactor": "2.7e12, 2.7e12, 2.7e12, 2.7e12 (from vibrations of 2.6, 2.8 and 3.7 THz at the site, and 2.6 and 3.9 THz across the saddle)", "PBEsol": "1.2e-2, 9.3e0, 1.8e4, 1.2e6", "r²SCAN+rVV10": "2.1e-1, 9.0e1, 9.1e4, 4.2e6", "RPBE": "7.9e-3, 6.6e0, 1.4e4, 9.9e5", "fastest_over_slowest": "26, 14, 6.4, 4.3"}, "descending by a hop": {"prefactor": "1.2e12, 1.2e12, 1.2e12, 1.2e12 (from vibrations of 1.4, 2.2 and 3.9 THz at the site, and 3.1 and 3.1 THz across the saddle)", "PBEsol": "9.3e-22, 4.2e-15, 1.6e-7, 2.6e-3", "r²SCAN+rVV10": "2.1e-23, 2.0e-16, 1.9e-8, 4.8e-4", "RPBE": "2.0e-19, 3.1e-13, 3.5e-6, 2.8e-2", "fastest_over_slowest": "9.8e3, 1.5e3, 1.9e2, 58"}, "descending by exchange": {"prefactor": "1.2e12, 1.2e12, 1.2e12, 1.2e12 (assumed to be that for hopping on the terrace, so these rates may be tenfold off or more)", "PBEsol": "2.6e7, 2.2e8, 2.6e9, 1.0e10", "r²SCAN+rVV10": "1.6e2, 1.5e4, 2.7e6, 4.9e7", "RPBE": "3.0e4, 1.0e6, 5.5e7, 5.0e8", "fastest_over_slowest": "1.7e5, 1.5e4, 9.5e2, 2.1e2"}}, "sites_and_saddles_in_PBEsol": {"terrace site": {"nearest_neighbours_A": "2 Hf at 2.63, 1 Hf at 3.12, 1 Hf at 3.15", "distance_beyond_the_edge's_row_A": -5.33, "height_over_the_edge's_row_A": 1.98, "most_displaced_atom_of_the_slab": "Hf, by 0.23 Å", "adatom's_Hirshfeld_moment_muB": 1.24, "cell's_moment_muB": 1.86, "change_in_the_work_function_eV": -0.12, "atoms_around_the_adatom_A": "Ta 0.00 0.00 0.00; Hf 1.64 0.43 -2.01; Hf -1.64 0.43 -2.01; Hf 0.00 -2.17 -2.25; Hf 0.00 2.92 -1.17; Hf 0.00 0.03 -4.47"}, "saddle on the terrace": {"energy_over_the_terrace_site_eV": 0.15, "nearest_neighbours_A": "1 Hf at 2.61, 2 Hf at 2.80", "distance_beyond_the_edge's_row_A": -3.85, "height_over_the_edge's_row_A": 1.99, "most_displaced_atom_of_the_slab": "Hf, by 0.21 Å", "adatom's_Hirshfeld_moment_muB": 1.44, "cell's_moment_muB": 1.95, "change_in_the_work_function_eV": -0.13, "adatom's_rough_share_of_the_motion_along_the_path": 0.74, "atoms_around_the_adatom_A": "Ta 0.00 0.00 0.00; Hf 0.00 -1.03 -2.40; Hf 1.56 1.69 -1.60; Hf -1.57 1.69 -1.60; Hf 3.10 -1.05 -2.08; Hf -3.11 -1.05 -2.08"}, "site at the brink": {"energy_over_the_terrace_site_eV": -0.045, "nearest_neighbours_A": "1 Hf at 2.59, 1 Hf at 2.61, 1 Hf at 2.91", "distance_beyond_the_edge's_row_A": -1.44, "height_over_the_edge's_row_A": 1.91, "most_displaced_atom_of_the_slab": "Hf, by 0.26 Å", "adatom's_Hirshfeld_moment_muB": 0.9, "cell's_moment_muB": 1.36, "change_in_the_work_function_eV": -0.06, "atoms_around_the_adatom_A": "Ta 0.00 0.00 0.00; Hf -0.58 1.96 -1.60; Hf 1.04 -0.75 -2.28; Hf -2.05 -0.67 -1.96; Hf 2.42 1.69 -1.41; Hf -0.57 -3.39 -2.58"}, "saddle of the descent by a hop": {"energy_over_the_terrace_site_eV": 1.914, "nearest_neighbours_A": "2 Hf at 2.51", "distance_beyond_the_edge's_row_A": 0.69, "height_over_the_edge's_row_A": 1.34, "most_displaced_atom_of_the_slab": "Hf, by 0.33 Å", "adatom's_Hirshfeld_moment_muB": 0.0, "change_in_the_work_function_eV": 0.0, "adatom's_rough_share_of_the_motion_along_the_path": 0.85, "atoms_around_the_adatom_A": "Ta 0.00 0.00 0.00; Hf -1.85 -0.37 -1.66; Hf 1.85 -0.37 -1.66; Hf 0.00 -2.72 -1.84; Hf 0.00 -0.59 -4.02; Hf -1.57 2.14 -3.27; Hf 1.57 2.14 -3.27"}, "saddle of the descent by exchange": {"energy_over_the_terrace_site_eV": 0.23, "nearest_neighbours_A": "1 Hf at 2.55, 1 Hf at 2.69, 1 Hf at 2.81, 1 Hf at 2.94", "distance_beyond_the_edge's_row_A": -0.87, "height_over_the_edge's_row_A": 1.43, "most_displaced_atom_of_the_slab": "Hf, by 1.03 Å, with its neighbours 1 Ta at 2.55, 1 Hf at 2.67, 1 Hf at 3.10 Å", "adatom's_Hirshfeld_moment_muB": 0.0, "change_in_the_work_function_eV": -0.07, "adatom's_rough_share_of_the_motion_along_the_path": 0.41, "atoms_around_the_adatom_A": "Ta 0.00 0.00 0.00; Hf -0.59 2.18 -1.18; Hf 1.23 -1.55 -1.82; Hf -1.82 -1.23 -1.74; Hf 2.55 1.08 -0.99; Hf 1.02 0.91 -3.53; Hf -3.55 1.09 -1.09"}, "site at the step's foot": {"nearest_neighbours_A": "2 Hf at 2.75, 2 Hf at 2.86, 1 Hf at 2.91", "distance_beyond_the_edge's_row_A": 2.59, "height_over_the_edge's_row_A": -0.26, "most_displaced_atom_of_the_slab": "Hf, by 0.21 Å", "adatom's_Hirshfeld_moment_muB": 0.0, "change_in_the_work_function_eV": -0.01, "atoms_around_the_adatom_A": "Ta 0.00 0.00 0.00; Hf -1.63 -0.11 -2.21; Hf 1.64 -0.11 -2.21; Hf -1.56 -2.37 -0.29; Hf 1.57 -2.37 -0.29; Hf 0.01 2.44 -1.60; Hf 0.00 -2.79 -2.76"}, "saddle along the step's foot": {"energy_over_the_terrace_site_eV": -0.529, "nearest_neighbours_A": "1 Hf at 2.58, 3 Hf at 2.88", "distance_beyond_the_edge's_row_A": 3.16, "height_over_the_edge's_row_A": -0.45, "most_displaced_atom_of_the_slab": "Hf, by 0.35 Å", "adatom's_Hirshfeld_moment_muB": 0.0, "change_in_the_work_function_eV": -0.02, "adatom's_rough_share_of_the_motion_along_the_path": 0.83, "atoms_around_the_adatom_A": "Ta 0.00 0.00 0.00; Hf 0.00 -0.81 -2.45; Hf 0.00 -2.85 -0.38; Hf -1.53 1.90 -1.53; Hf 1.53 1.90 -1.53; Hf 3.02 -0.75 -1.98; Hf -3.02 -0.75 -1.98"}}, "clean_surface": {"work_function_eV": {"PBEsol": 4.02, "r²SCAN+rVV10": 4.0, "RPBE": 3.8}, "largest_Hirshfeld_moment_of_an_atom_muB": {"PBEsol": 0.0, "r²SCAN+rVV10": 0.83, "RPBE": 0.3}}, "free_atom": {"moment_muB": {"PBEsol": 3.0, "r²SCAN+rVV10": 3.0, "RPBE": 3.0}}, "notes_on_the_results": {"doubts": ["For the clean slab, the program warned in r²SCAN+rVV10 that a lower magnetic order may exist.", "The methods give the adatom unlike spins at its lowest site, with 0.0 μB in PBEsol, 1.1 μB in r²SCAN+rVV10 and 0.0 μB in RPBE.", "The clean slab is magnetic in r²SCAN+rVV10 (up to 0.83 μB on an atom) and RPBE (up to 0.30 μB on an atom), but not in PBEsol. That magnetism may be an error of the functional, which its values then carry."]}, "run_times": ["r²SCAN+rVV10 relaxation of a bulk metal in the DFT code (2 atoms): 16 s on 8 vCPUs (AMD EPYC).", "r²SCAN+rVV10 relaxation of a clean slab (108 atoms): 585 s on one H100.", "PBEsol relaxation of a bulk metal in the DFT code (2 atoms): 10 s on 8 vCPUs (AMD EPYC).", "PBEsol relaxation of a clean slab, 2 runs (108 atoms): 28 to 57 s each on one H100.", "search for sites and paths on the learned potential PET-MAD-S v1.6.0 (109 atoms): 612 s on 8 vCPUs (AMD EPYC).", "PBEsol single points that steer the search in the DFT code, 7 runs (109 atoms): 31 to 63 s each on one H100.", "search for sites and paths on the learned potential PET-MAD-S v1.6.0, corrected to the DFT points so far, 7 runs (109 atoms): 311 to 948 s each on 8 vCPUs (AMD EPYC).", "PBEsol points that settle a minimum, and its search for lower states, in the DFT code, 3 runs (109 atoms): 78 to 103 s each on one H100.", "PBEsol points that settle a saddle, and its search for lower states, in the DFT code, 6 runs (109 atoms): 67 to 143 s each on one H100.", "PBEsol single point of a clean slab, with the search for lower states, in the DFT code (108 atoms): 55 s on one H100.", "PBEsol states of a free atom in the DFT code (1 atoms): 16 s on 8 vCPUs (AMD EPYC).", "PBEsol single points for the adatom's vibrations in the DFT code, 6 runs (109 atoms): 51 to 106 s each on one H100.", "r²SCAN+rVV10 single point of a clean slab, with the search for lower states, in the DFT code (108 atoms): 135 s on one H100.", "r²SCAN+rVV10 states of a free atom in the DFT code (1 atoms): 49 s on 8 vCPUs (AMD EPYC).", "r²SCAN+rVV10 points that settle a minimum, and its search for lower states, in the DFT code, 3 runs (109 atoms): 249 to 418 s each on one H100.", "r²SCAN+rVV10 points that settle a saddle, and its search for lower states, in the DFT code, 4 runs (109 atoms): 260 to 578 s each on one H100.", "RPBE relaxation of a bulk metal in the DFT code (2 atoms): 22 s on 8 vCPUs (AMD EPYC).", "RPBE relaxation of a clean slab, 2 runs (108 atoms): 113 to 248 s each on one H100.", "RPBE single point of a clean slab, with the search for lower states, in the DFT code (108 atoms): 318 s on one H100.", "RPBE states of a free atom in the DFT code (1 atoms): 17 s on 8 vCPUs (AMD EPYC).", "RPBE points that settle a minimum, and its search for lower states, in the DFT code, 3 runs (109 atoms): 220 to 390 s each on one H100.", "RPBE points that settle a saddle, and its search for lower states, in the DFT code, 4 runs (109 atoms): 271 to 434 s each on one H100.", "RPBE single points that steer the search in the DFT code (109 atoms): 104 s on one H100."]}